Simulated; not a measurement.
{"title": "A matched pair for the selective deposition of Mo: Mo(NtBu)₂(NMe₂)₂, with no inhibitor, on oxidised Mo and on SiO₂", "precursor": "Mo(NtBu)₂(NMe₂)₂ [bis(tert-butylimido)bis(dimethylamido)molybdenum]", "co-reactant": "H₂ [hydrogen]", "series": ["Selective deposition: Mo(NtBu)₂(NMe₂)₂ [bis(tert-butylimido)bis(dimethylamido)molybdenum], with no inhibitor, on two surfaces. The first is each member in turn, and the second is amorphous SiO₂ with 4.1 OH per nm²", "Selective deposition: each precursor, with no inhibitor, on two surfaces. The first is amorphous MoO₃ with 4.1 OH per nm² (a model of molybdenum's native oxide), and the second is amorphous SiO₂ with 4.1 OH per nm²"], "method": "Plane-wave PAW DFT, on periodic slabs. Learned potentials quenched any glass and proposed the poses and paths, and r²SCAN+rVV10 refined the lowest, so it gives the structures, bond lengths and charges. The other functionals' energies are single points on those structures, with hybrids only where the slab has a gap. A lower pose or path may exist, and only a few sorts of first reaction were searched.", "known_errors": "Such calculations failed our test of whether they predict a measured selectivity. A kinetic rule, which we fixed beforehand, turned their energies into a call of growth on one surface, on the other, or with no selectivity. It was right for 22 of 50 published cases (44%), where always saying “no selectivity” is right for 25. Of the 25 selective cases it got 6 and had 3 backwards, and it called 9 of the other 25 selective. Where all the functionals agreed it was right for 19 of 38. On 24 further cases it got 11, as does that same guess. This tests the slabs, the energies and that rule together, and says nothing of any one energy's accuracy. The simpler comparisons of rates that are given here weren't tested themselves, and neither they nor the methods' agreement should be read as a forecast of whether or where a film grows. Each surface is one small, ideal patch, which is taken to stay as it is. A rate is that of the most reactive site that was found, however scarce, so a face with few such sites can seem as reactive as one with many. Steps, grain boundaries, dirt, later reactions, the precursor's decomposition in the gas and the growth of nuclei are left out, so a ratio of first steps' rates isn't a film's selectivity. This method's transition states missed our check against measurements: r²SCAN+rVV10 put 18 of 19, mostly of small molecules on silicon and metals, lower against the gas than experiments do, and was off by 0.38 eV on average (76% of their mean size, or 3.7 decades in a rate at 250 °C), and rev-vdW-DF2 by 0.30 eV (59%). A second check judged r²SCAN+rVV10's mean errors by pass marks that we fixed beforehand. Its measurements are mostly of small molecules, and its desorptions mostly of weakly bound ones, near 200 K. The 55 free-energy barriers to desorption from metals were 22% off, mostly too high, which passes, but is no better than guessing one value for all (rev-vdW-DF2 was 30% off, mostly too low, and misses). Without Au and Ag r²SCAN+rVV10's error is 32%, which would miss. The 31 on bare oxides and graphite were 18% off, which passes (rev-vdW-DF2 was 29% off, and misses). The 20 prefactors of desorption were 1.5 decades off, mostly too high, which only just passes, but is no better than guessing one value for all. The 16 free-energy barriers to a first reaction on metals were 26% off, mostly too low, which misses (rev-vdW-DF2 was 26% off, mostly too low, and misses). The 14 free-energy barriers to a layer's decomposition on metals were 51% off, mostly too high, which misses, and is no better than guessing one value for all (rev-vdW-DF2 was 50% off, and misses). The worst was four times too high, in a perfect layer that left its fragments no free site, and 3 more layers gave no value. The 10 chances that a precursor reacts at a collision were 4.2 decades off, too high in 8, which misses, and is no better than guessing one value for all (rev-vdW-DF2 was 4.0 decades off, too high in 8, and misses). About half of those references are our estimates from the dose that saturates a face, whereas the calculation is for its best site. The 12 chances that H₂ or CH₄ reacts at a collision with a metal were 1.6 decades off, too high in 12, which passes (rev-vdW-DF2 was 1.0 decades off, too high in 10, and passes). The 43 full layers' densities were 27% off, which misses. On metals the outcome was right for 42 of 43 molecules that react on heating, and 18 of 27 that leave whole, which misses. Another 5 of its slowest cases hadn't ended. No rate was checked for a precursor of Mo, Ru or Hf, on a native oxide, or for any precursor on a layer. The SiO₂ slab isn't in its lowest form. The values here count from the slab as it was prepared, unless they say otherwise.", "definitions": "Energies are electronic ones, in eV, with no zero-point term. A binding energy, a top and a reaction energy count from the surface and the molecule apart, and are negative where they lie lower. A reaction's top is its highest saddle, or what stands in for one, and its products may lie higher still. Its barrier is that top above the whole molecule's bound state, as it's given. No barrier was searched between that state and the gas or a path's start, so the desorption barrier is taken as the binding's size. A reaction's values are those of the site where its path was followed, and its product may lie lower at another. A table of the fastest reaction's rates takes each method's own fastest at each temperature. A star marks what is bound to the surface, and ·H a molecule or ligand that has taken up a hydrogen.", "rates": {"about": "Rates are by transition-state theory, from each named method's energies on r²SCAN+rVV10's structures, with a value for each temperature. The spread is the range of the methods' logarithms. rev-vdW-DF2 and optB88-vdW are close kin, so their agreement shows little. Gases are ideal, with their translation, rigid rotation, symmetry number and spin. Calculated vibrations are r²SCAN+rVV10's harmonic ones, of the whole molecule and of the surface's light atoms that it engages. A small imaginary one counts as real, and any under 50 cm⁻¹ is raised to that. Estimated vibrations come from a rule of ours, which turns a gas's rigid motions into soft vibrations and is fitted to calculated ones, so their prefactors are only typical ones. On 919 calculated states, most of them outside that fit, it misses the free energy's thermal part by 12% on average (about 13-fold in a rate at 280 °C), and by far more with bulky ligands, so it's shifted to match a like calculated state where there is one. Where H₂ meets a precursor's fragment, the estimate for a top or an added product is instead the median of the like calculated ones, which misses those by 7% on average. Every site is taken to cover 0.2 nm², to match the calculated one, to ignore its neighbours and to trap each molecule that strikes it while it's empty. Desorption follows from that by detailed balance. “At once” marks a constant over kT/h, about 10¹³ s⁻¹, where this theory fails and no spread is given. A reaction's rate is how fast an unreacted site is converted for good, if that were its only reaction. A product can fall back until its by-product leaves, or until a further step uses it up, which is assumed to take a second. Only the time that a site spends unreacted is counted, so a rate can exceed that step's. A reaction with no barrier, whose product lies below the bound molecule, is taken straight from the gas, with no wait as that molecule, so its rate is an upper limit. The rate includes the wait for a molecule, so it can't exceed the collisions, and methods that all reach that limit may still differ on the barrier. Tunnelling, other conformers and a weakly bound molecule's free gliding are left out, so the spread isn't the whole error. These are single steps on an ideal face, and not rates of growth.", "celsius": [150, 250, 350], "pressures_Pa": {"precursor": 10, "co-reactant": 100}}, "surfaces": {"oxidised Mo": {"is": "amorphous MoO₃ with 4.1 OH per nm² (a model of molybdenum's native oxide)", "note": "This is one patch of 1.5 nm² of one glass, whose sites differ from each other and from other patches'. It has a hollow about 5 Å deep. All of its Mo is Mo(VI), where a real native oxide has lower oxides and the metal beneath it, which can take or give electrons.", "slab's_band_edges_from_the_vacuum_eV": {"r²SCAN+rVV10": {"highest_filled": -8.36, "lowest_empty": -6.07}, "HSE06-D3(BJ)": {"highest_filled": -9.15, "lowest_empty": -5.84}}}, "SiO₂": {"is": "amorphous SiO₂ with 4.1 OH per nm²", "note": "This is one patch of 1.5 nm² of one glass, whose sites differ from each other and from other patches'. It has strained small rings, and hollows about 5 Å deep.", "slab's_band_edges_from_the_vacuum_eV": {"r²SCAN+rVV10": {"highest_filled": -8.15, "lowest_empty": -1.93}, "HSE06-D3(BJ)": {"highest_filled": -9.09, "lowest_empty": -1.75}}}}, "precursor_on_the_clean_surfaces": {"oxidised Mo": {"cell": "1.46 nm², 105 atoms before the gas, 1×1 k-points and 540 eV", "doubts": ["Some of these results are doubtful; see the notes after them."], "whole_molecule": {"held_by": "its charge, as an ion, with no bond or hydrogen bond, going by distances", "shortest_distances_Å": {"its Mo to the face's O": 2.93}, "its_most_stretched_bond": "Mo–N, by 7%", "bader_charge_of_the_bound_molecule_e": 0.98, "binding_energy_eV": {"r²SCAN+rVV10": -1.64, "rev-vdW-DF2": -1.24, "optB88-vdW": -1.75, "HSE06-D3(BJ)": -1.75, "spread": "0.51 eV (31%)"}, "vibrations": "calculated", "desorption": {"log10_prefactor_per_second_at_250_C": 19.8, "log10_rate_constant_per_second": {"r²SCAN+rVV10": [1.7, 5.2, 7.5], "rev-vdW-DF2": [6.4, 9.0, 10.7], "optB88-vdW": [0.4, 4.1, 6.6], "HSE06-D3(BJ)": [0.3, 4.1, 6.6], "spread": [6.1, 4.9, 4.1]}}}, "fastest_reaction_by_r²SCAN+rVV10_at_250_C": {"equation": "O–H* + Mo(NtBu)₂(NMe₂)₂ → O–Mo(NtBu)₂(NMe₂)* + HNMe₂", "doubts": ["Some of these results are doubtful; see the notes after them."], "sort": "exchange of its NMe₂ with the face's O–H", "reaction_energy_with_the_by_product_in_the_gas_eV": {"r²SCAN+rVV10": -1.34, "rev-vdW-DF2": -1.23, "optB88-vdW": -1.54, "HSE06-D3(BJ)": -1.15, "spread": "0.39 eV (29%)"}, "desorption_barrier_of_the_by_product_eV": {"r²SCAN+rVV10": 0.81, "rev-vdW-DF2": 0.72, "optB88-vdW": 0.78, "HSE06-D3(BJ)": 0.77, "spread": "0.09 eV (11%)"}, "vibrations": "calculated", "notes_on_the_results": {"doubts": ["No barrier was found on the path to its product, so its rate is an upper limit."]}}, "log10_rate_of_the_fastest_reaction_per_site_per_second": {"r²SCAN+rVV10": [4.2, 4.1, 4.1], "rev-vdW-DF2": [4.2, 4.1, 4.1], "optB88-vdW": [4.2, 4.1, 4.1], "HSE06-D3(BJ)": [4.2, 4.1, 4.1], "spread": [0.0, 0.0, 0.0]}, "other_reactions": [{"equation": "O–H* + Mo(NtBu)₂(NMe₂)₂ → O–Mo(NtBu)(NHtBu)(NMe₂)₂*", "doubts": ["Some of these results are doubtful; see the notes after them."], "r²SCAN+rVV10": {"reaction_energy_eV": -2.24}, "notes_on_the_results": {"doubts": ["At 250 °C its product mostly falls back.", "Another proposed path, which might be lower, came to nothing in DFT."]}}, {"equation": "Mo(NtBu)₂(NMe₂)₂ → Mo(NtBu)₂(NMe₂)* + NMe₂*", "doubts": ["Some of these results are doubtful; see the notes after them."], "r²SCAN+rVV10": {"reaction_energy_eV": -1.79}, "notes_on_the_results": {"doubts": ["Its top is a constrained structure, and no saddle.", "At 250 °C its product mostly falls back."]}}], "notes_on_the_results": {"doubts": ["In r²SCAN+rVV10 both the bound molecule and the face have gained spin, so an electron has probably moved between them, and the binding includes that.", "The bound molecule is an ion, with a Bader charge of +1.0 e and no bond to the face.", "D3's coefficients for Mo switch near these structures, by a step of about 0.18 eV for each such atom, so HSE06-D3(BJ)'s values are less sure."]}}, "SiO₂": {"cell": "1.45 nm², 101 atoms before the gas, 1×1 k-points and 540 eV", "whole_molecule": {"held_by": "2 hydrogen bonds between its N and the face's H", "shortest_distances_Å": {"its N to the face's H": 1.77}, "bader_charge_of_the_bound_molecule_e": 0.15, "binding_energy_eV": {"r²SCAN+rVV10": -1.36, "rev-vdW-DF2": -1.24, "optB88-vdW": -1.6, "HSE06-D3(BJ)": -1.43, "ωB97M-V": -1.3, "spread": "0.36 eV (26%)"}, "vibrations": "calculated", "desorption": {"log10_prefactor_per_second_at_250_C": 21.2, "log10_rate_constant_per_second": {"r²SCAN+rVV10": [6.0, 8.9, 10.9], "rev-vdW-DF2": [7.5, 10.1, 11.9], "optB88-vdW": [3.1, 6.6, 8.9], "HSE06-D3(BJ)": [5.2, 8.3, 10.3], "ωB97M-V": [6.7, 9.5, 11.4], "spread": [4.4, 3.5, 3.0]}}}, "fastest_reaction_by_r²SCAN+rVV10_at_250_C": {"equation": "O–H* + Mo(NtBu)₂(NMe₂)₂ → O–Mo(NtBu)₂(NMe₂)* + HNMe₂", "doubts": ["Some of these results are doubtful; see the notes after them."], "sort": "exchange of its NMe₂ with the face's O–H", "reaction_energy_with_the_by_product_in_the_gas_eV": {"r²SCAN+rVV10": -1.48, "rev-vdW-DF2": -1.34, "optB88-vdW": -1.65, "HSE06-D3(BJ)": -1.62, "ωB97M-V": -1.53, "spread": "0.31 eV (21%)"}, "desorption_barrier_of_the_by_product_eV": {"r²SCAN+rVV10": 0.76, "rev-vdW-DF2": 0.64, "optB88-vdW": 0.73, "HSE06-D3(BJ)": 0.6, "ωB97M-V": 0.75, "spread": "0.16 eV (21%)"}, "vibrations": "calculated", "notes_on_the_results": {"doubts": ["No barrier was found on the path to its product, so its rate is an upper limit."]}}, "log10_rate_of_the_fastest_reaction_per_site_per_second": {"r²SCAN+rVV10": [4.2, 4.1, 4.1], "rev-vdW-DF2": [4.2, 4.1, 4.1], "optB88-vdW": [4.2, 4.1, 4.1], "HSE06-D3(BJ)": [4.2, 4.1, 4.1], "ωB97M-V": [4.2, 4.1, 4.1], "spread": [0.0, 0.0, 0.0]}, "other_reactions": [{"equation": "O–H* + Mo(NtBu)₂(NMe₂)₂ → O–Mo(NtBu)(NHtBu)(NMe₂)₂*", "doubts": ["Some of these results are doubtful; see the notes after them."], "r²SCAN+rVV10": {"reaction_energy_eV": -1.75}, "notes_on_the_results": {"doubts": ["At 250 °C its product mostly falls back.", "Another proposed path, which might be lower, came to nothing in DFT."]}}]}}, "co_reactant_on_the_clean_surface": {"oxidised Mo": {"cell": "1.46 nm², 105 atoms before the gas, 1×1 k-points and 540 eV", "doubts": ["Some of these results are doubtful; see the notes after them."], "whole_molecule": {"held_by": "no bond or hydrogen bond, going by distances", "shortest_distances_Å": {"its H to the face's H": 2.06}, "bader_charge_of_the_bound_molecule_e": 0.01, "binding_energy_eV": {"r²SCAN+rVV10": -0.12, "rev-vdW-DF2": -0.12, "optB88-vdW": -0.14, "HSE06-D3(BJ)": -0.16, "ωB97M-V": -0.12, "spread": "0.04 eV (33%)"}, "vibrations": "calculated", "desorption": {"log10_rate_constant_per_second": {"r²SCAN+rVV10": ["at once", "at once", "at once"], "rev-vdW-DF2": ["at once", "at once", "at once"], "optB88-vdW": [12.8, 12.9, 13.0], "HSE06-D3(BJ)": [12.6, 12.7, 12.8], "ωB97M-V": ["at once", "at once", 13.1]}}}, "fastest_reaction_by_r²SCAN+rVV10_at_250_C": {"equation": "OH* + H₂ → H* + H₂O", "doubts": ["Its top is the highest structure on the lowest way through all that DFT's search calculated, and may be no true saddle.", "Some of these results are doubtful; see the notes after them."], "sort": "condensation of its H–H with the face's O–H group", "lengths_at_its_top_Å": {"H–H, parting": 1.04, "H–O, forming": 1.22, "Mo–H, forming": 2.0}, "barrier_eV": {"r²SCAN+rVV10": 1.15, "rev-vdW-DF2": 1.14, "optB88-vdW": 1.17, "HSE06-D3(BJ)": 1.1, "ωB97M-V": 1.41, "spread": "0.31 eV (27%)"}, "top_eV": {"r²SCAN+rVV10": 1.03, "rev-vdW-DF2": 1.02, "optB88-vdW": 1.03, "HSE06-D3(BJ)": 0.94, "ωB97M-V": 1.29, "spread": "0.35 eV (34%)"}, "reaction_energy_with_the_by_product_in_the_gas_eV": {"r²SCAN+rVV10": 1.98, "rev-vdW-DF2": 1.87, "optB88-vdW": 1.92, "HSE06-D3(BJ)": 1.58, "ωB97M-V": 1.69, "spread": "0.40 eV (20%)"}, "desorption_barrier_of_the_by_product_eV": {"r²SCAN+rVV10": 1.81, "rev-vdW-DF2": 1.64, "optB88-vdW": 1.67, "HSE06-D3(BJ)": 1.67, "ωB97M-V": 1.6, "spread": "0.21 eV (12%)"}, "vibrations": "calculated", "log10_prefactor_per_second_at_250_C": 10.7, "notes_on_the_results": {"doubts": ["An approximate top stands in for its transition state, so its rate is rough."]}}, "log10_rate_of_the_fastest_reaction_per_site_per_second": {"rev-vdW-DF2": [-14.7, -11.6, -8.6], "optB88-vdW": [-15.0, -12.1, -9.0], "HSE06-D3(BJ)": [-11.1, -8.8, -6.3], "ωB97M-V": [-13.1, -10.0, -7.5]}, "other_reactions": [{"equation": "H₂ → H* + H*", "doubts": ["Some of these results are doubtful; see the notes after them."], "r²SCAN+rVV10": {"top_eV": 1.52, "reaction_energy_eV": 1.02}, "notes_on_the_results": {"doubts": ["At 250 °C its product mostly falls back.", "Its reaction energy is that of a lower form of the product, to which no way was calculated."]}}], "notes_on_the_results": {"doubts": ["D3's coefficients for Mo switch near these structures, by a step of about 0.18 eV for each such atom, so HSE06-D3(BJ)'s values are less sure."]}}}, "co_reactant_on_what_the_precursor_leaves_at_250_C": {"oxidised Mo": {"the_fragment": "It's the product of O–H* + Mo(NtBu)₂(NMe₂)₂ → O–Mo(NtBu)₂(NMe₂)* + HNMe₂. The fragment is taken as given. By r²SCAN+rVV10 at 250 °C and 10 Pa it forms at 10^4.1 s⁻¹ for each site. An atom that is called the face's may be the fragment's.", "cell": "1.46 nm², 142 atoms before the gas, 1×1 k-points and 540 eV", "doubts": ["Some of these results are doubtful; see the notes after them."], "whole_molecule": {"held_by": "no bond or hydrogen bond, going by distances", "shortest_distances_Å": {"its H to the face's O": 2.58}, "bader_charge_of_the_bound_molecule_e": 0.0, "binding_energy_eV": {"r²SCAN+rVV10": -0.1, "rev-vdW-DF2": -0.1, "optB88-vdW": -0.14, "HSE06-D3(BJ)": -0.12, "spread": "0.04 eV (40%)"}, "vibrations": "calculated", "desorption": {"log10_prefactor_per_second_at_250_C": 13.0, "log10_rate_constant_per_second": {"r²SCAN+rVV10": [12.9, 12.9, 12.9], "rev-vdW-DF2": [12.9, 12.9, 12.9], "optB88-vdW": [12.4, 12.6], "HSE06-D3(BJ)": [12.7, 12.8, 12.8]}}}, "fastest_reaction_by_r²SCAN+rVV10_at_250_C": {"equation": "Mo(NtBu)₂(NMe₂)* + H₂ → MoH(NtBu)₂* + HNMe₂", "doubts": ["Some of these results are doubtful; see the notes after them."], "sort": "transfer of its hydrogen to the fragment's NMe₂", "lengths_at_its_top_Å": {"H–H, parting": 0.89, "H–N, forming": 1.57, "Mo–H, forming": 1.96}, "barrier_eV": {"r²SCAN+rVV10": 1.03, "rev-vdW-DF2": 1.09, "optB88-vdW": 1.12, "HSE06-D3(BJ)": 1.02, "spread": "0.10 eV (10%)"}, "top_eV": {"r²SCAN+rVV10": 0.93, "rev-vdW-DF2": 0.99, "optB88-vdW": 0.97, "HSE06-D3(BJ)": 0.9, "spread": "0.09 eV (10%)"}, "reaction_energy_with_the_by_product_in_the_gas_eV": {"r²SCAN+rVV10": 0.87, "rev-vdW-DF2": 1.03, "optB88-vdW": 1.1, "HSE06-D3(BJ)": 0.58, "spread": "0.52 eV (60%)"}, "vibrations": "calculated and estimated", "log10_prefactor_per_second_at_250_C": 10.6, "notes_on_the_results": {"doubts": ["A constrained structure stands in for its transition state, so its rate is rough."]}}, "log10_rate_of_the_fastest_reaction_per_site_per_second": {"r²SCAN+rVV10": [-8.1, -5.9, -4.3], "rev-vdW-DF2": [-8.7, -6.4, -4.8], "optB88-vdW": [-8.6, -6.3, -4.7], "HSE06-D3(BJ)": [-7.7, -5.6, -4.1], "spread": [1.0, 0.8, 0.7]}, "other_reactions": [{"equation": "Mo(NtBu)₂(NMe₂)* + H₂ → MoH(NtBu)(NHtBu)(NMe₂)*", "doubts": ["Some of these results are doubtful; see the notes after them."], "r²SCAN+rVV10": {"reaction_energy_eV": -0.44}, "notes_on_the_results": {"doubts": ["Its top is a constrained structure, and no saddle."]}}], "notes_on_the_results": {"doubts": ["D3's coefficients for Mo switch near these structures, by a step of about 0.18 eV for each such atom, so HSE06-D3(BJ)'s values are less sure."]}}, "SiO₂": {"the_fragment": "It's the product of O–H* + Mo(NtBu)₂(NMe₂)₂ → O–Mo(NtBu)₂(NMe₂)* + HNMe₂. The fragment is taken as given. By r²SCAN+rVV10 at 250 °C and 10 Pa it forms at 10^4.1 s⁻¹ for each site. An atom that is called the face's may be the fragment's.", "cell": "1.45 nm², 138 atoms before the gas, 1×1 k-points and 540 eV", "whole_molecule": {"held_by": "no bond or hydrogen bond, going by distances", "shortest_distances_Å": {"its H to the face's Si": 3.31}, "bader_charge_of_the_bound_molecule_e": 0.0, "binding_energy_eV": {"r²SCAN+rVV10": -0.06, "rev-vdW-DF2": -0.07, "optB88-vdW": -0.1, "HSE06-D3(BJ)": -0.09, "ωB97M-V": -0.08, "spread": "0.04 eV"}, "vibrations": "calculated", "desorption": {"log10_rate_constant_per_second": {"r²SCAN+rVV10": [12.9, 12.8, 12.8], "rev-vdW-DF2": [12.8, 12.7, 12.7], "optB88-vdW": [12.4, 12.4, 12.4], "ωB97M-V": [12.6, 12.6, 12.6]}}}, "fastest_reaction_by_r²SCAN+rVV10_at_250_C": {"equation": "Mo(NtBu)₂(NMe₂)* + H₂ → MoH(NtBu)₂* + HNMe₂", "sort": "transfer of its hydrogen to the fragment's NMe₂", "lengths_at_its_top_Å": {"H–H, parting": 0.97, "H–N, forming": 1.46, "Mo–H, forming": 1.89}, "barrier_eV": {"r²SCAN+rVV10": 1.22, "rev-vdW-DF2": 1.27, "optB88-vdW": 1.3, "HSE06-D3(BJ)": 1.25, "ωB97M-V": 1.34, "spread": "0.12 eV (10%)"}, "top_eV": {"r²SCAN+rVV10": 1.17, "rev-vdW-DF2": 1.2, "optB88-vdW": 1.2, "HSE06-D3(BJ)": 1.16, "ωB97M-V": 1.26, "spread": "0.10 eV (9%)"}, "reaction_energy_with_the_by_product_in_the_gas_eV": {"r²SCAN+rVV10": 0.88, "rev-vdW-DF2": 0.88, "optB88-vdW": 0.93, "HSE06-D3(BJ)": 0.7, "ωB97M-V": 0.62, "spread": "0.31 eV (35%)"}, "desorption_barrier_of_the_by_product_eV": {"r²SCAN+rVV10": 1.06, "rev-vdW-DF2": 0.93, "optB88-vdW": 1.07, "HSE06-D3(BJ)": 0.96, "ωB97M-V": 1.06, "spread": "0.14 eV (13%)"}, "vibrations": "calculated", "log10_prefactor_per_second_at_250_C": 10.2}, "log10_rate_of_the_fastest_reaction_per_site_per_second": {"r²SCAN+rVV10": [-10.7, -8.0, -6.1], "rev-vdW-DF2": [-11.1, -8.3, -6.4], "optB88-vdW": [-11.1, -8.3, -6.4], "HSE06-D3(BJ)": [-10.7, -7.9, -6.0], "ωB97M-V": [-11.9, -8.9, -6.9], "spread": [1.2, 1.0, 0.9]}, "other_reactions": [{"equation": "Mo(NtBu)₂(NMe₂)* + H₂ → MoH(NtBu)(NHtBu)(NMe₂)*", "doubts": ["Some of these results are doubtful; see the notes after them."], "r²SCAN+rVV10": {"top_eV": 1.37, "reaction_energy_eV": 0.03}, "notes_on_the_results": {"doubts": ["At 250 °C its product mostly falls back.", "Its reaction energy is that of a lower form of the product, to which no way was calculated."]}}]}}, "comparison": {"about": "These are calculated steps on ideal slabs, and no forecast of whether or where a film grows, even where the methods agree. A rule that we built on such steps called 22 of 50 published cases of selective deposition rightly (44%), where always saying “no selectivity” gets 25. What follows comes from the same states as the rates above. The precursor's uptake is how often an empty site gains it for at least a second. Where the bound molecule stays that long, every collision is assumed to count, less any that a calculated saddle before that state turns back. Otherwise it's the collisions times the chance of its likeliest reaction that leaves its central atom there. It has a range where a product can fall back or carry that atom off, or where the whole molecule, if it ignored its neighbours, would fill most sites but leaves within a second, as the further step that uses that state up takes a second or no time. Where r²SCAN+rVV10 has a by-product leave within that second, its calculated exit is the further step, and gives no range.", "log10_of_the_precursor's_uptake_on_oxidised Mo_over_that_on_SiO₂": {"r²SCAN+rVV10": [0.0, 0.0, 0.0], "rev-vdW-DF2": [0.0, 0.0, 0.0], "optB88-vdW": [0.0, 0.0, 0.0], "HSE06-D3(BJ)": [0.0, 0.0, 0.0], "spread": [0.0, 0.0, 0.0]}, "at_250_C": "By r²SCAN+rVV10, on oxidised Mo the precursor is taken up by reacting (O–H* + Mo(NtBu)₂(NMe₂)₂ → O–Mo(NtBu)₂(NMe₂)* + HNMe₂), at about 10^4 s⁻¹. On oxidised Mo DFT didn't search for a barrier on the way to that path's start, so the rate may be too high. On SiO₂ the precursor is taken up by reacting (O–H* + Mo(NtBu)₂(NMe₂)₂ → O–Mo(NtBu)₂(NMe₂)* + HNMe₂), at about 10^4 s⁻¹. On SiO₂ DFT didn't search for a barrier on the way to that path's start, so the rate may be too high. Its calculated uptake is within tenfold on the two by all 4 methods. It's over 1 s⁻¹ on both by all 4 methods."}, "run_times": {"about": "Measured hours of all the calculations that this pair draws on, most of which other records share. A card is a GPU.", "programs": ["dft", "dft", "PET-MAD-S 1.6.0", "simple-dftd3 1.7"], "r²SCAN+rVV10": {"core_hours": 1265.99}, "rev-vdW-DF2": {"core_hours": 23.58}, "optB88-vdW": {"core_hours": 18.41}, "HSE06-D3(BJ)": {"core_hours": 67.59, "card_hours": 0.17}, "ωB97M-V": {"core_hours": 14.82, "card_hours": 0.35}, "searches, and other runs": {"core_hours": 408.18, "card_hours": 0.27}}}